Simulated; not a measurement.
{"formula": "C12H13Cl3N4O", "space_group": "P-1", "property": "effective masses", "method": {"name": "r²SCAN+rVV10 without spin–orbit coupling or phonons, as the bare bands' conductivity masses, averaged over each edge's carriers at 300 K", "program": "The DFT code and BoltzTraP2 26.3.1"}, "notes": ["A carrier's mass is the harmonic mean over directions.", "The distance to the next band is the least at one k-point, among the states within 0.1 eV of the edge.", "A density-of-states mass gives the effective density of states at 300 K, and can lie under the conductivity mass where a band isn't parabolic.", "Values are capped at 50 mₑ. A heavier mass is only rough, and the interpolation's noise can make it far too light.", "Coordinates of k are in the reciprocal axes of the conventional cell."], "caution": "The crystal's structure or ground state is in some doubt; see the notes after the results.", "structure": {"cell": {"a": 5.891, "b": 11.378, "c": 11.494, "alpha": 111.74, "beta": 98.71, "gamma": 96.07}, "sites": [["C", "2i", 0.0167, 0.2455, 0.4886], ["C", "2i", 0.0187, 0.2932, 0.9707], ["C", "2i", 0.0607, 0.2904, 0.3953], ["C", "2i", 0.1262, 0.1477, 0.5035], ["C", "2i", 0.217, 0.24, 0.3199], ["C", "2i", 0.2788, 0.0955, 0.427], ["C", "2i", 0.2922, 0.6254, 0.438], ["C", "2i", 0.3343, 0.1425, 0.335], ["C", "2i", 0.4024, 0.6132, 0.3366], ["C", "2i", 0.3962, 0.0073, 0.7204], ["C", "2i", 0.4136, 0.4543, 0.7076], ["C", "2i", 0.4566, 0.8594, 0.8333], ["H", "2i", 0.026, 0.6354, 0.6195], ["H", "2i", 0.0747, 0.6875, 0.1073], ["H", "2i", 0.0879, 0.1119, 0.5746], ["H", "2i", 0.2495, 0.2774, 0.249], ["H", "2i", 0.3135, 0.981, 0.6203], ["H", "2i", 0.2606, 0.0242, 0.7762], ["H", "2i", 0.3163, 0.5871, 0.5113], ["H", "2i", 0.3539, 0.0164, 0.4373], ["H", "2i", 0.3065, 0.897, 0.8677], ["H", "2i", 0.3952, 0.1086, 0.0852], ["H", "2i", 0.3552, 0.4347, 0.7866], ["H", "2i", 0.4142, 0.7546, 0.7954], ["H", "2i", 0.4787, 0.9031, 0.248], ["O", "2i", 0.3253, 0.5265, 0.665], ["N", "2i", 0.1539, 0.7391, 0.3304], ["N", "2i", 0.1407, 0.7043, 0.4318], ["N", "2i", 0.3116, 0.6846, 0.2748], ["N", "2i", 0.4959, 0.0964, 0.2651], ["Cl", "2i", 0.0707, 0.6161, 0.8874], ["Cl", "2i", 0.0577, 0.8739, 0.0665], ["Cl", "2i", 0.3222, 0.336, 0.9844]], "relaxed_in": "r²SCAN+rVV10", "starting_structure": "a measured one from the Crystallography Open Database"}, "values": {"electron_mass_mₑ": 6.6, "electron_masses_by_direction_mₑ": {"at 3° from a": 2.5, "at 12° from b": 23, "at 8° from the normal to the ab plane": "over 50"}, "electron_density_of_states_mass_mₑ": 5.8, "effective_density_of_conduction_states_at_300_K_per_cm3": 3.5e+20, "conduction_bottom_at": "zone-boundary point k = (0.5, −0.5, 0)", "distance_to_the_next_conduction_band_eV": 0.11, "hole_mass_mₑ": 5.8, "hole_masses_by_direction_mₑ": {"along a": 2.0, "at 7° from b": 42, "normal to the ab plane": "over 50"}, "hole_density_of_states_mass_mₑ": 8.7, "effective_density_of_valence_states_at_300_K_per_cm3": 6.5e+20, "valence_top_at": "zone-boundary point k = (0, 0.5, 0)", "distance_to_the_next_valence_band_eV": 0.01}, "ground_state": {"method": "r²SCAN+rVV10", "program": "dft", "energy_above_hull_meV_per_atom": 383, "magnetic_order": "none"}, "notes_on_the_results": {"notes": ["Electrons, whose edge lies at the zone-boundary point k = (0.5, −0.5, 0): 2.52 mₑ at 3° from a, 22.8 at 12° from b and 91 at 8° from the normal to the ab plane, with a harmonic mean of 6.65. Their density-of-states mass, with all bands and valleys, is 5.85 mₑ. At the edge's own wavevector, the next band lies 0.19 eV higher. Among the states within 0.1 eV of the edge, that vertical distance falls to about 0.11 eV.", "Holes, whose edge lies at the zone-boundary point k = (0, 0.5, 0): 2.03 mₑ along a, 41.5 at 7° from b and 3800 normal to the ab plane, with a harmonic mean of 5.81. Their density-of-states mass, with all bands and valleys, is 8.73 mₑ. At the edge's own wavevector, the next band lies 0.04 eV lower. Among the states within 0.1 eV of the edge, that vertical distance falls to about 0.01 eV.", "The remaining notes are on the crystal's structure and ground state.", "Its volume ends 8% smaller and its cell's c ends 6% shorter than in the measured structure from which it began. The calculation leaves out thermal and zero-point expansion.", "In our tests on crystals of molecules, so narrow a gap in r²SCAN+rVV10 was typically 25 to 40% narrower than HSE06's, which may itself be too narrow."], "on_the_method": {"known_error": "We have no test on crystals of molecules or on bands as narrow as its electrons' and holes', whose masses depend strongly on the functional, and whose real carriers often hop as small polarons."}}, "run_times": {"this_property": ["r²SCAN+rVV10 single point with band energies, 5 runs (66 atoms, 16 k-points): from 7 s (bands at 1 k-point) to 2.1 min (bands at 320 k-points) on 16 vCPUs, summing to 4.5 min.", "BoltzTraP2, band interpolation and Boltzmann transport (66 atoms, 4 bands, 306 irreducible k-points): 3 s on 4 vCPUs (AMD EPYC).", "Together these used 72 vCPU-minutes."]}}